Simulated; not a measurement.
{"formula": "Zr2Ru5Si3", "space_group": "Cmc2_1", "property": "Mössbauer parameters", "of": {"nucleus": "99Ru"}, "method": {"name": "r²SCAN", "program": "dft", "known_error": "In our tests its isomer shifts missed 11 measured ones by 0.06 mm/s on average, of a range of 1.9."}, "notes": ["The parameters are for atoms at rest. Velocities are for the γ ray of 89.4 keV. The coupling is eQVzz, for the excited level's tabulated quadrupole moment Q of +231 mb (Stone, IAEA, INDC(NDS)-0833, 2021). A site's number counts its element's sites in the structure's order.", "The isomer shift is against Ru metal, from the density at the nucleus by a straight line that is fitted to the measured shifts of 11 sites. Four of those are complex ions, which we calculated in salts of our own choice. We haven't compared this nucleus's calculated couplings with measured ones.", "Where the asymmetry is near 1, the signs and Vzz's axis say little."], "values": {"sites": {"Ru1": {"isomer_shift_mm_per_s": -0.18, "quadrupole_coupling_mm_per_s": 0.24, "Vzz_1e21_V_per_m2": 3.05, "asymmetry": 0.86, "Vzz_axis": "towards a neighbouring Si"}, "Ru2": {"isomer_shift_mm_per_s": -0.21, "quadrupole_coupling_mm_per_s": 0.32, "Vzz_1e21_V_per_m2": 4.16, "asymmetry": 0.49, "Vzz_axis": "at 69° to its shortest bond (to Si)"}, "Ru3": {"isomer_shift_mm_per_s": -0.21, "quadrupole_coupling_mm_per_s": 0.42, "Vzz_1e21_V_per_m2": 5.42, "asymmetry": 0.12, "Vzz_axis": "at 53° to its shortest bond (to Si)"}, "Ru4": {"isomer_shift_mm_per_s": -0.48, "quadrupole_coupling_mm_per_s": -0.25, "Vzz_1e21_V_per_m2": -3.23, "asymmetry": 0.18, "Vzz_axis": "along b (towards a neighbouring Si)"}, "Ru5": {"isomer_shift_mm_per_s": -0.22, "quadrupole_coupling_mm_per_s": -0.4, "Vzz_1e21_V_per_m2": -5.14, "asymmetry": 0.0, "Vzz_axis": "at 63° to its shortest bond (to Si)"}}, "mean_isomer_shift_mm_per_s": -0.26}, "structure": {"cell": {"a": 4.058, "b": 23.655, "c": 6.177}, "sites": [["Zr", "4a", 0, 0.0154, 0], ["Zr", "4a", 0, 0.3267, 0.0095], ["Ru", "4a", 0, 0.0995, 0.3463], ["Ru", "4a", 0, 0.2053, 0.2284], ["Ru", "4a", 0, 0.2082, 0.8048], ["Ru", "4a", 0, 0.3722, 0.509], ["Ru", "4a", 0, 0.4451, 0.1539], ["Si", "4a", 0, 0.1094, 0.7449], ["Si", "4a", 0, 0.273, 0.5138], ["Si", "4a", 0, 0.4516, 0.7736]], "relaxed_in": "r²SCAN", "starting_structure": "a calculated one from the Alexandria database"}, "ground_state": {"method": "r²SCAN", "program": "dft", "energy_above_hull_meV_per_atom": 50, "magnetic_order": "none"}, "notes_on_the_results": {"notes": ["By Löwdin's projections, Ru2's d orbitals hold 7.42 electrons, and dxy + dx²−y² − (dxz + dyz)/2 − dz² is +0.06, with z along the axis of Vzz; Ru3's d orbitals hold 7.50 electrons, and dxy + dx²−y² − (dxz + dyz)/2 − dz² is +0.06, with z along the axis of Vzz; Ru5's d orbitals hold 7.48 electrons, and dxy + dx²−y² − (dxz + dyz)/2 − dz² is −0.02, with z along the axis of Vzz. These counts move charge from anions to cations, so they compare only between sites with like neighbours, and to about 0.03 electron. A positive imbalance makes Vzz more positive, but uneven p orbitals, which aren't counted, often outweigh it."]}, "run_times": {"this_property": ["r²SCAN single point with electric field gradients, 2 runs (20 atoms): 29 s (336 k-points) and 45 s (640 k-points) on 16 vCPUs (AMD EPYC).", "r²SCAN single point (20 atoms, 336 k-points): 37 s on 16 vCPUs (AMD EPYC).", "Together these used 30 vCPU-minutes."]}}